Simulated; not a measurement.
{"reaction": "[Ni(C₂H₇NO)(H₂O)₄]²⁺ + C₂H₇NO ⇌ [Ni(C₂H₇NO)₂(H₂O)₂]²⁺ + 2 H₂O", "what": "Binding of C₂H₇NO, to give Ni(II) with 2 × ethanolamine, at a net charge of +2", "ligand": {"name": "ethanolamine", "as_a_neutral_molecule": "C₂H₇NO", "SMILES_without_its_movable_protons,_and_with_its_donors_numbered": "[NH2:1]CC[O-:2]"}, "about": "An equilibrium in water at 25 °C and infinite dilution, of the sort that decides what wet etches, cleans and polishes dissolve and keep in solution. A complex here has one central atom, and is given in its lowest form found, with whatever number of bound waters that has. Ions and ligands are crossed to fill series, so many of these species would really precipitate, polymerise or react further, or form too slowly to be seen, and none of that is considered.", "series": ["Binding of C₂H₇NO, to give M(II) with 2 × ethanolamine, at a net charge of +2", "Binding of L, with a charge of 0, to give Ni(II) with 2 × L, at a net charge of +2", "Binding of C₂H₇NO, to give Ni(II) with n × ethanolamine, at a net charge of +2"], "method": {"solvent": "There are two models of the water, both inside a continuum. The fuller one gives each solute 12 explicit outer waters, beyond any that are bound to its centre. The other has no outer waters. The continuum has no hydrogen bonds, and hydrates small or highly charged ions too weakly, so without outer waters a reaction that neutralises charge is often too favourable by many powers of ten.", "structures": "The learned potential OrbMol-v2, with a cheap continuum and corrections from DFT, searched the number of bound waters, the donors, the protons' places, the shape and the conformation. The lowest forms were then relaxed in B3LYP-D4 by PySCF, in C-PCM water with SMD's radii, with def2-SVP on H to F, def2-TZVP on heavier atoms (less the main groups' f functions), and diffuse functions on N, chalcogens and halogens. They were ranked by their free energy in ωB97M-V, the main method, less 8 kJ/mol for each bound water, which is our estimate of its gain from outer waters. The lowest was given outer waters, as were any close second and any likely form with one or two more bound waters, which may last only among outer ones. The lowest of those was then taken, by that method and the potential's vibrations, or by DFT's own where those were in doubt. It's used in every method. The model with no outer waters uses the form from which that cluster was begun, which needn't be its own lowest. Except under its clusters, a species is described below as it is with no outer waters.", "outer_waters": "The learned potential searched about 250 arrangements of the outer waters on that form, and B3LYP-D4 relaxed the whole of the likeliest cluster in which the solute keeps its protons and ligands. Its vibrations are from one-sided differences of DFT's forces, less the potential's estimate of their anharmonic error. A solute X has the chemical potential of X(H₂O)₁₂, less that of (H₂O)₁₂ at a twelfth of the liquid's concentration. One minimum so stands for the liquid's many arrangements. Bound waters may come off as it relaxes, which leaves more than 12 outer ones, and those further ones are subtracted at water's own chemical potential. The solute's conformation isn't searched again among the waters, so it may keep an inner hydrogen bond that they would really open. A free ligand, or an ion with only water's ligands, usually has the mean of two or three independent searches. Any CCSD(T) value with outer waters is ωB97M-V's, plus what CCSD(T) changes in the reaction without them, in which each proton is for this counted as H₃O⁺ less H₂O. There is none if a species has another form among the waters.", "free_energies": "All methods share the terms for nuclear motion: a rigid rotor with B3LYP-D4's unscaled harmonic vibrations, from differences of its forces, with Grimme's free-rotor entropy for modes under about 100 cm⁻¹. Small imaginary wavenumbers, which waters' nearly free turns often give, count as real. The terms include the spin's multiplicity and the symmetry number, which for a complex and its clusters is that of its donors on the nearest ideal polyhedron, halved if it's chiral and its ligand isn't. A linear complex has the whole molecule's, if that is larger. Other forms, conformers and orbital degeneracy aren't counted. Solutes are at 1 mol/L, and water is the pure liquid.", "energies": "Final energies are single points by PySCF, in the def2-TZVPD basis with density fitting, in SMD's continuum of water at 25 °C, with SMD18's radii for Br and I and at least 2 Å for each metal. Elements past Kr have def2's scalar-relativistic core potentials, and there is no other relativity, no spin–orbit coupling and no counterpoise correction. The second continuum is C-PCM, with 1.2 times the van der Waals radii (1.32 Å for H, and at least 2.4 Å for metals) and no surface tensions. The values in a vacuum are on the same structures. There most ions with two or more negative charges don't bind their last electrons, which only the basis holds in. Open shells are unrestricted. Several fillings of the centre's open shell were tried where its levels lie close. ", "water": "With outer waters, a water molecule's chemical potential is the step from (H₂O)₁₂ to (H₂O)₁₃, by the means of about 16 searches of each. Without them, it's that of one molecule in the continuum, at 55.34 mol/L.", "properties": "Charges, spins and Wiberg's bond orders are of ωB97M-V's orbitals in SMD, in intrinsic atomic orbitals that are built on the free atoms' Hartree–Fock orbitals. The frontier levels are that calculation's too, where the lowest empty one is often a diffuse state, and the dipole is about the centre of mass.", "tests": "Of 464 species that were searched again with twice the starts, 13 came out over 14 kJ/mol lower with outer waters, which is 2.5 powers of ten in a constant, and 13 as much higher. The largest fall was 25 kJ/mol. Of 925 searches of outer waters on ions that had several, 1 ended over 25 kJ/mol above their middle one, or the lower of two. Such a stray is left out, but wouldn't be noticed in a complex with a ligand, which nearly always has only one. In 189 reactions with no outer waters, ωB97M-V/def2-QZVPPD was 2.9 kJ/mol from the main method on average (4.2% of their free energies' mean size). In 189 reactions with no outer waters, ωB97M-V by Psi4 was 0.9 kJ/mol from the main method on average (1.3% of their free energies' mean size).", "runs": "The runs below include those on rival forms, whose warnings needn't apply to the forms that are used."}, "results": [{"model": "with 12 outer waters", "equation": "[Ni(C₂H₇NO)(H₂O)₄]²⁺ + C₂H₇NO ⇌ [Ni(C₂H₇NO)₂(H₂O)₂]²⁺ + 2 H₂O", "known_error": "Against 553 binding constants that were measured, or follow from measured constants, ωB97M-V's values with 12 outer waters were 2.5 powers of ten off on average (50% of their mean size), with a mean error of +1.8. The other methods' average misses were: PBE0-D3(BJ) 3.3, r²SCAN-D4 2.9, CCSD(T) 2.5 (on 131). Between like-charged cases that differ only in the ion or the ligand, the 2741 changes were off by 67% of their measured mean size, and 92% of the 1754 of a power of ten or more had the right sign. Within one oxidation state, the 2708 changes were off by 67% of their measured mean size, and 92% of the 1736 of a power of ten or more had the right sign. The check of ωB97M-V, whose marks were 2 powers of ten, 50% and 85%, was missed. For the 172 with a ligand that we class, like this one, as binding by two donors, the mean error was +2.3, with a standard deviation of 1.8. For the 78 with this case's charges, the mean error was +2.4, with a standard deviation of 1.8. For the 43 with this ion, the mean error was +3.4, with a standard deviation of 2.5. Too few have this ligand to give an error for those.", "scatter": "Independent searches of one solute's outer waters scatter by about 6 kJ/mol, which here is a standard deviation of about 1.5 in the value.", "log₁₀ K of binding": {"ωB97M-V": 3.4, "PBE0-D3(BJ)": 3.6, "r²SCAN-D4": 3.3}, "agreement": "The 3 methods agree in sign, and span 0.3, or 9% of ωB97M-V's value. They share the structures and the model of the water, whose errors aren't in that spread."}, {"model": "with no outer waters", "equation": "[Ni(C₂H₇NO)(H₂O)₄]²⁺ + C₂H₇NO ⇌ [Ni(C₂H₇NO)₂(H₂O)₂]²⁺ + 2 H₂O", "known_error": "Against 553 binding constants that were measured, or follow from measured constants, ωB97M-V's values with no outer waters were 9.3 powers of ten off on average (185% of their mean size), with a mean error of +9.3. The other methods' average misses were: PBE0-D3(BJ) 10.0, r²SCAN-D4 10.1, LC-ωPBE-D3(BJ) 10.4, CCSD(T) 9.1 (on 188). Between like-charged cases that differ only in the ion or the ligand, the 2741 changes were off by 121% of their measured mean size, and 93% of the 1754 of a power of ten or more had the right sign. Within one oxidation state, the 2708 changes were off by 120% of their measured mean size, and 93% of the 1736 of a power of ten or more had the right sign. The check of ωB97M-V, whose marks were 2 powers of ten, 50% and 85%, was missed. For the 172 with a ligand that we class, like this one, as binding by two donors, the mean error was +9.8, with a standard deviation of 4.6. For the 78 with this case's charges, the mean error was +4.3, with a standard deviation of 3.5. For the 43 with this ion, the mean error was +9.3, with a standard deviation of 5.4. Too few have this ligand to give an error for those.", "log₁₀ K of binding": {"ωB97M-V": 6.3, "PBE0-D3(BJ)": 6.7, "r²SCAN-D4": 6.3, "LC-ωPBE-D3(BJ)": 7.9}, "agreement": "The 4 methods agree in sign, and span 1.6, or 25% of ωB97M-V's value. They share the structures and the model of the water, whose errors aren't in that spread.", "in_another_continuum": {"ωB97M-V in C-PCM": 7.7}}], "free_energy's_parts_kJ_per_mol": {"ωB97M-V energy in a vacuum": -66.4, "ωB97M-V SMD solvation": 31.8, "B3LYP-D4 nuclear motion, with spin and symmetry": -1.6, "total with no outer waters": -36.2, "ωB97M-V change to the model with outer waters": 17.0, "total with 12 outer waters": -19.3}, "species": [{"species": "[Ni(C₂H₇NO)(H₂O)₄]²⁺", "spin": "triplet", "spins_tried": ["triplet"], "ωB97M-V_⟨S²⟩": 2.003, "coordination_number": 6, "shape": "octahedral", "opposite_each_other": ["H₂O and H₂O", "H₂O and alcohol OH of C₂H₇NO", "H₂O and amine N of C₂H₇NO"], "bonds_to_the_centre": [{"donor": "amine N of C₂H₇NO", "B3LYP-D4_lengths_Å": [2.071], "ωB97M-V_bond_orders": [0.25]}, {"donor": "alcohol OH of C₂H₇NO", "B3LYP-D4_lengths_Å": [2.103], "ωB97M-V_bond_orders": [0.16]}, {"donor": "H₂O", "B3LYP-D4_lengths_Å": [2.092, 2.099, 2.106, 2.108], "ωB97M-V_bond_orders": [0.16, 0.15, 0.16, 0.16]}], "ωB97M-V_charges_e": {"Ni": 1.38, "C₂H₇NO": 0.25, "H₂O, on average": 0.09}, "ωB97M-V_spin_on_the_centre": 1.76, "the_ligands'_movable_protons_are_on": {"alcohol O, bound to the centre": 1}, "most_positive_proton": {"on": "O", "ωB97M-V_charge_e": 0.435, "B3LYP-D4_bond_length_Å": 0.971}, "ωB97M-V_levels_eV": {"highest filled": -10.187, "lowest empty": 0.456}, "ωB97M-V_dipole_D": 2.81, "ωB97M-V_SMD_solvation_energy_kJ_per_mol": -862.9, "B3LYP-D4_zero_point_energy_kJ_per_mol": 527.0, "symmetry_number": 1, "searched": {"relaxations by the learned potential": 528, "constitutions ranked by DFT": 47, "forms that DFT began to relax": 10}, "other_forms": [{"form": "[Ni(C₂H₇NO)(H₂O)₅]²⁺", "spin": "triplet", "shape": "octahedral", "donors": {"amine N of C₂H₇NO": 1, "H₂O": 5}, "the_ligands'_movable_protons_are_on": {"alcohol O": 1}, "free_energy_above_it_with_no_outer_waters_kJ_per_mol": {"ωB97M-V": 19.6, "PBE0-D3(BJ)": 17.4, "r²SCAN-D4": 16.0, "LC-ωPBE-D3(BJ)": 24.1}}], "forms_compared_with_outer_waters": {"about": "Each is from its own search, and as DFT left it. Their free energies are by ωB97M-V and the learned potential's vibrations, and are unsure by about 10 kJ/mol. ", "forms": [{"form": "[Ni(C₂H₇NO)(H₂O)₄]²⁺", "spin": "triplet", "shape": "octahedral", "donors": {"amine N of C₂H₇NO": 1, "alcohol OH of C₂H₇NO": 1, "H₂O": 4}, "the_ligands'_movable_protons_are_on": {"alcohol O, bound to the centre": 1}, "free_energy_kJ_per_mol": 0}, {"form": "[Ni(C₂H₇NO)(H₂O)₅]²⁺", "spin": "triplet", "shape": "octahedral", "donors": {"amine N of C₂H₇NO": 1, "H₂O": 5}, "the_ligands'_movable_protons_are_on": {"alcohol O": 1}, "free_energy_kJ_per_mol": 23}]}, "its_clusters_with_outer_waters": [{"hydrogen_bonds_given_to_the_outer_waters": 9, "hydrogen_bonds_taken_from_them": 4, "ωB97M-V_charge_on_them_e": 0.46, "B3LYP-D4_bonds_to_the_centre_Å": {"amine N of C₂H₇NO": [2.075], "alcohol OH of C₂H₇NO": [2.143], "H₂O": [2.102, 2.114, 2.115, 2.13]}, "ωB97M-V_chemical_potential_less_that_with_no_outer_waters_kJ_per_mol": -20.9}]}, {"species": "C₂H₇NO", "spin": "singlet", "the_ligands'_movable_protons_are_on": {"alcohol O": 1}, "most_positive_proton": {"on": "O", "ωB97M-V_charge_e": 0.397, "B3LYP-D4_bond_length_Å": 0.97}, "ωB97M-V_most_negative_donor's_charge_e": -0.72, "ωB97M-V_levels_eV": {"highest filled": -9.259, "lowest empty": 1.244}, "ωB97M-V_dipole_D": 1.69, "ωB97M-V_SMD_solvation_energy_kJ_per_mol": -39.8, "B3LYP-D4_zero_point_energy_kJ_per_mol": 255.5, "symmetry_number": 1, "searched": {"relaxations by the learned potential": 132, "constitutions ranked by DFT": 2, "forms that DFT began to relax": 4}, "its_clusters_with_outer_waters": [{"hydrogen_bonds_given_to_the_outer_waters": 1, "hydrogen_bonds_taken_from_them": 3, "ωB97M-V_charge_on_them_e": -0.17, "ωB97M-V_chemical_potential_less_that_with_no_outer_waters_kJ_per_mol": 5.1}, {"hydrogen_bonds_given_to_the_outer_waters": 2, "hydrogen_bonds_taken_from_them": 3, "ωB97M-V_charge_on_them_e": -0.16, "ωB97M-V_chemical_potential_less_that_with_no_outer_waters_kJ_per_mol": 7.3}, {"hydrogen_bonds_given_to_the_outer_waters": 1, "hydrogen_bonds_taken_from_them": 2, "ωB97M-V_charge_on_them_e": -0.12, "ωB97M-V_chemical_potential_less_that_with_no_outer_waters_kJ_per_mol": 11.8}]}, {"species": "[Ni(C₂H₇NO)₂(H₂O)₂]²⁺", "spin": "triplet", "spins_tried": ["triplet", "singlet"], "ωB97M-V_⟨S²⟩": 2.004, "coordination_number": 6, "shape": "octahedral", "opposite_each_other": ["H₂O and alcohol OH of C₂H₇NO", "H₂O and amine N of C₂H₇NO", "alcohol OH of C₂H₇NO and amine N of C₂H₇NO"], "bonds_to_the_centre": [{"donor": "amine N of C₂H₇NO", "B3LYP-D4_lengths_Å": [2.076, 2.083], "ωB97M-V_bond_orders": [0.24, 0.24]}, {"donor": "alcohol OH of C₂H₇NO", "B3LYP-D4_lengths_Å": [2.12, 2.127], "ωB97M-V_bond_orders": [0.14, 0.15]}, {"donor": "H₂O", "B3LYP-D4_lengths_Å": [2.114, 2.127], "ωB97M-V_bond_orders": [0.15, 0.15]}], "ωB97M-V_charges_e": {"Ni": 1.34, "C₂H₇NO, on average": 0.24, "H₂O, on average": 0.09}, "ωB97M-V_spin_on_the_centre": 1.74, "the_ligands'_movable_protons_are_on": {"alcohol O, bound to the centre": 2}, "most_positive_proton": {"on": "O", "ωB97M-V_charge_e": 0.433, "B3LYP-D4_bond_length_Å": 0.971}, "ωB97M-V_levels_eV": {"highest filled": -9.728, "lowest empty": 0.585}, "ωB97M-V_dipole_D": 3.15, "ωB97M-V_SMD_solvation_energy_kJ_per_mol": -809.4, "B3LYP-D4_zero_point_energy_kJ_per_mol": 664.4, "symmetry_number": 0.5, "searched": {"relaxations by the learned potential": 1320, "constitutions ranked by DFT": 162, "forms that DFT began to relax": 24}, "other_forms": [{"form": "[Ni(C₂H₇NO)₂(H₂O)₃]²⁺", "spin": "triplet", "shape": "octahedral", "donors": {"amine N of C₂H₇NO": 2, "alcohol OH of C₂H₇NO": 1, "H₂O": 3}, "the_ligands'_movable_protons_are_on": {"alcohol O, bound to the centre": 1, "alcohol O": 1}, "free_energy_above_it_with_no_outer_waters_kJ_per_mol": {"ωB97M-V": 16.6, "PBE0-D3(BJ)": 13.4, "r²SCAN-D4": 12.8, "LC-ωPBE-D3(BJ)": 19.9}}, {"form": "[Ni(C₂H₇NO)₂(H₂O)₃]²⁺", "spin": "triplet", "shape": "octahedral", "donors": {"amine N of C₂H₇NO": 1, "alcohol OH of C₂H₇NO": 2, "H₂O": 3}, "the_ligands'_movable_protons_are_on": {"alcohol O, bound to the centre": 2}, "free_energy_above_it_with_no_outer_waters_kJ_per_mol": {"ωB97M-V": 34.0, "PBE0-D3(BJ)": 29.6, "r²SCAN-D4": 28.3, "LC-ωPBE-D3(BJ)": 38.3}}], "B3LYP-D4_harmonic_wavenumbers_cm⁻¹": "67 85 92 113 117 124 140 150 163 172 180 216 240 263 280 294 313 327 335 399 412 443 454 460 473 534 538 594 605 626 645 871 874 893 896 997 998 1018 1020 1071 1073 1086 1088 1170 1175 1225 1227 1285 1287 1320 1321 1389 1390 1438 1440 1452 1455 1472 1474 1584 1586 1587 1588 3049 3053 3062 3063 3115 3115 3125 3125 3478 3481 3550 3553 3750 3753 3775 3775 3823 3827", "B3LYP-D4_atoms_Å": "Ni 0.000 0.000 0.000; N -0.152 -0.108 2.074; C 1.173 0.186 2.660; C 1.807 1.341 1.910; O 1.810 0.976 0.514; H -0.840 0.580 2.390; H -0.488 -1.019 2.395; H 1.798 -0.712 2.555; H 1.107 0.433 3.731; H 1.223 2.266 2.044; H 2.838 1.511 2.254; N -1.864 -0.805 -0.434; C -2.885 0.227 -0.146; C -2.404 1.571 -0.658; O -1.113 1.812 -0.058; H -1.902 -1.074 -1.421; H -2.059 -1.654 0.102; H -3.024 0.272 0.944; H -3.856 -0.014 -0.606; H -3.103 2.370 -0.370; H -2.300 1.560 -1.755; O 0.499 0.320 -2.043; O 1.046 -1.832 -0.145; H 1.904 -1.805 0.309; H 0.781 -0.493 -2.492; H -0.673 2.556 -0.498; H 0.575 -2.582 0.253; H 2.048 1.739 -0.036; H -0.221 0.675 -2.591", "forms_compared_with_outer_waters": {"about": "Each is from its own search, and as DFT left it. Their free energies are by ωB97M-V and the learned potential's vibrations, and are unsure by about 10 kJ/mol. ", "forms": [{"form": "[Ni(C₂H₇NO)₂(H₂O)₂]²⁺", "spin": "triplet", "shape": "octahedral", "donors": {"amine N of C₂H₇NO": 2, "alcohol OH of C₂H₇NO": 2, "H₂O": 2}, "the_ligands'_movable_protons_are_on": {"alcohol O, bound to the centre": 2}, "free_energy_kJ_per_mol": 0}, {"form": "[Ni(C₂H₇NO)₂(H₂O)₃]²⁺", "spin": "triplet", "shape": "octahedral", "donors": {"amine N of C₂H₇NO": 2, "alcohol OH of C₂H₇NO": 1, "H₂O": 3}, "the_ligands'_movable_protons_are_on": {"alcohol O, bound to the centre": 1, "alcohol O": 1}, "free_energy_kJ_per_mol": 11}]}, "its_clusters_with_outer_waters": [{"hydrogen_bonds_given_to_the_outer_waters": 7, "hydrogen_bonds_taken_from_them": 3, "ωB97M-V_charge_on_them_e": 0.31, "B3LYP-D4_bonds_to_the_centre_Å": {"amine N of C₂H₇NO": [2.086, 2.097], "alcohol OH of C₂H₇NO": [2.125, 2.165], "H₂O": [2.077, 2.124]}, "ωB97M-V_chemical_potential_less_that_with_no_outer_waters_kJ_per_mol": -14.0}], "the_first_cluster's_B3LYP-D4_atoms_Å": "Ni 0.000 0.000 0.000; N 0.028 -0.228 2.084; C 1.369 0.110 2.604; C 1.930 1.283 1.824; O 1.922 0.895 0.438; H -0.673 0.404 2.477; H -0.239 -1.171 2.374; H 2.020 -0.765 2.463; H 1.348 0.352 3.678; H 1.309 2.183 1.957; H 2.959 1.507 2.144; N -1.956 -0.690 -0.213; C -2.882 0.373 0.226; C -2.370 1.714 -0.265; O -1.022 1.852 0.205; H -2.161 -0.947 -1.185; H -2.102 -1.538 0.338; H -2.916 0.372 1.326; H -3.906 0.207 -0.146; H -2.993 2.533 0.127; H -2.386 1.754 -1.368; O 0.360 0.434 -2.048; O 0.808 -1.881 -0.351; H 1.697 -1.963 -0.779; H 0.780 -0.310 -2.550; H -0.620 2.692 -0.148; H 0.775 -2.580 0.347; H 2.097 1.656 -0.170; H -0.406 0.698 -2.612; O 3.215 -2.339 -1.559; H 3.760 -1.690 -1.051; H 3.297 -3.206 -1.094; O 0.704 -4.118 1.145; H 0.520 -4.247 2.087; H -0.039 -4.551 0.648; O -0.631 -3.150 -2.352; H -1.393 -2.594 -2.639; H -0.207 -2.649 -1.617; O 2.052 2.532 -1.686; H 2.820 2.626 -2.269; H 1.501 1.793 -2.046; O 0.538 -0.010 -5.628; H 1.185 0.665 -5.884; H 0.995 -0.561 -4.953; O 0.047 4.110 -0.755; H 0.870 3.721 -1.134; H 0.343 4.694 -0.041; O -1.477 0.837 -4.012; H -1.920 1.652 -4.290; H -0.796 0.630 -4.705; O -1.187 -5.143 -0.523; H -2.107 -5.083 -0.225; H -1.102 -4.470 -1.243; O 4.358 -0.403 -0.023; H 3.498 0.051 0.131; H 4.911 0.253 -0.473; O 3.092 -4.716 -0.170; H 3.805 -4.888 0.464; H 2.290 -4.562 0.380; O -2.665 -1.438 -3.089; H -3.448 -1.713 -3.589; H -2.337 -0.613 -3.522; O 1.433 -1.614 -3.544; H 0.728 -2.268 -3.345; H 2.182 -1.883 -2.965"}], "run_times": ["a search by a learned potential (OrbMol-v2, with a cheap continuum), with single points by B3LYP-D4 in C-PCM water in PySCF, 3 runs (3 to 27 atoms): 18 to 463 s each on 8 vCPUs (AMD EPYC).", "relaxation of the likeliest forms by B3LYP-D4 in C-PCM water, in PySCF, 5 runs (27 to 35 atoms): 187 to 1,275 s each on 16 vCPUs (AMD EPYC).", "a search by a learned potential (OrbMol-v2, with a cheap continuum), with single points and forces by B3LYP-D4 in C-PCM water in PySCF, 2 runs (27 atoms): 719 to 848 s each on 8 vCPUs (Intel Xeon).", "relaxation of the likeliest forms by B3LYP-D4 in C-PCM water, in PySCF, 2 runs (3 to 11 atoms): 17 to 141 s each on 4 vCPUs (AMD EPYC, Intel Xeon).", "vibrations by B3LYP-D4 in C-PCM water, in PySCF, 2 runs (3 to 11 atoms): 5 to 93 s each on 4 vCPUs (AMD EPYC).", "def2-TZVPD single points in PySCF, in four functionals in SMD water, and in ωB97M-V also in C-PCM and a vacuum, 15 runs (3 to 29 atoms): 11 to 1,656 s each on 4 vCPUs (AMD EPYC, Intel Xeon).", "vibrations by B3LYP-D4 in C-PCM water, in PySCF, 3 runs (24 to 29 atoms): 564 to 1,382 s each on 16 vCPUs (AMD EPYC, Intel Xeon).", "a search of outer waters by a learned potential (OrbMol-v2, with a cheap continuum), 7 runs (47 to 68 atoms): 714 to 1,359 s each on 32 vCPUs (AMD EPYC, Intel Xeon).", "relaxation with outer waters by B3LYP-D4 in C-PCM water, in PySCF, 4 runs (60 to 68 atoms): 1,030 to 1,740 s each on 32 vCPUs (AMD EPYC).", "def2-TZVPD single points in PySCF, in three functionals in SMD water, 4 runs (60 to 68 atoms): 1,261 to 1,572 s each on 32 vCPUs (AMD EPYC).", "vibrations with outer waters by B3LYP-D4 in C-PCM water, in PySCF, 12 runs (47 to 65 atoms): 1,372 to 3,399 s each on 32 vCPUs (AMD EPYC, Intel Xeon).", "relaxation with outer waters by B3LYP-D4 in C-PCM water, in PySCF, 3 runs (47 atoms): 538 to 702 s each on 16 vCPUs (AMD EPYC, Intel Xeon).", "def2-TZVPD single points in PySCF, in three functionals in SMD water, 3 runs (47 atoms): 525 to 558 s each on 16 vCPUs (AMD EPYC, Intel Xeon).", "a search by a learned potential (OrbMol-v2, with a cheap continuum), with single points by B3LYP-D4 in C-PCM water in PySCF, 2 runs (32 to 35 atoms): 534 to 705 s each on 16 vCPUs (AMD EPYC, Intel Xeon).", "a search by a learned potential (OrbMol-v2, with a cheap continuum), with single points and forces by B3LYP-D4 in C-PCM water in PySCF, 4 runs (32 to 35 atoms): 865 to 1,675 s each on 16 vCPUs (AMD EPYC, Intel Xeon).", "relaxation of the likeliest forms by B3LYP-D4 in C-PCM water, in PySCF, 3 runs (29 to 32 atoms): 242 to 1,009 s each on 8 vCPUs (AMD EPYC, Intel Xeon).", "def2-TZVPD single points in PySCF, in four functionals in SMD water, and in ωB97M-V also in C-PCM and a vacuum, 6 runs (32 to 35 atoms): 1,002 to 1,804 s each on 8 vCPUs (AMD EPYC).", "vibrations by B3LYP-D4 in C-PCM water, in PySCF, 2 runs (32 atoms): 859 to 1,056 s each on 32 vCPUs (AMD EPYC, Intel Xeon)."]}